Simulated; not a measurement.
{"series": "Capture at the levels of Ag_Si in α-quartz SiO₂", "what_changes": "the charge", "about": "These values are gathered from the members' own records, and the series may have further members that aren't given here. A pair of members is compared in the methods that have both. The methods disagree on it if two put it in opposite orders, each by more than any stated margin, and it's otherwise too close to tell if one is within that margin. Signs are counted likewise. A percentage is null where the mean size is within the margin. Agreement between methods doesn't show that they're right.", "quantities": [{"quantity": "the level above the valence band, in eV", "methods_and_checks": ["DFT, in supercells of 120 to 224 sites, with the screened hybrid HSE06, r²SCAN with 1/ε∞ of exact exchange (DD-r²SCAN), the middle-range hybrid HISS and plain r²SCAN. Each has its own band edges and its own curves, along the line between the two charges' minima. A small v is a vacancy. HSE06's levels passed their lab check, missing 55 measured ones, mostly in Si, Ge and GaN, by 0.13 eV on average (10% of the gap), while HISS's and r²SCAN's failed it. HSE06's differences within a host missed by 0.14 eV, nearly their own mean size, its only three in oxides were about 0.4 eV too shallow, and no gate oxide or silicon nitride was checked."], "members": [{"member": "(+1/0)", "note": "Its own record has further notes. It's outside the gap in r²SCAN. The search for starts, in HSE06 or r²SCAN, met a state well under its own lowest Ag_Si(+1), at this charge or another, in which the host had rearranged further or another defect had formed. That state wasn't taken as a start.", "HSE06": 0.64}, {"member": "(0/-1)", "note": "Its own record has further notes.", "HSE06": 2.24, "r²SCAN": 1.72}, {"member": "(-1/-2)", "note": "Its own record has further notes.", "HSE06": 4.57, "DD-r²SCAN": 5.95, "HISS": 5.13, "r²SCAN": 3.83}], "agreement": {"margin": 0.03, "all methods": {"on_each_member's_sign": {"agree": 2, "disagree": 0}, "on_each_pair's_order": {"disagree": 0}}, "r²SCAN against HSE06": {"on_each_member's_sign": {"agree": 2, "disagree": 0}, "on_each_pair's_order": {"disagree": 0}, "mean_difference": -0.63, "mean_absolute_difference_as_percent_of_the_mean_size": 18.5, "mean_absolute_difference_in_changes_between_members_as_percent_of_their_mean_size": 9.4}}}, {"quantity": "the mean of the two charges' relaxation energies, in eV", "methods_and_checks": ["DFT, in supercells of 120 to 224 sites, with the screened hybrid HSE06, r²SCAN with 1/ε∞ of exact exchange (DD-r²SCAN), the middle-range hybrid HISS and plain r²SCAN. Each has its own band edges and its own curves, along the line between the two charges' minima. A small v is a vacancy. These missed their lab check: 20 in HSE06, mostly in GaN, were too large by 0.17 eV on average (53% of their mean), as an offset and not a factor, though changes within a host were good to 28%."], "members": [{"member": "(+1/0)", "note": "Its own record has further notes.", "HSE06": 1.01}, {"member": "(0/-1)", "note": "Its own record has further notes.", "HSE06": 1.08, "r²SCAN": 0.89}, {"member": "(-1/-2)", "note": "Its own record has further notes.", "HSE06": 1.36, "DD-r²SCAN": 1.63, "HISS": 1.58, "r²SCAN": 1.16}], "agreement": {"margin": 0.03, "all methods": {"on_each_member's_sign": {"agree": 2, "disagree": 0}, "on_each_pair's_order": {"disagree": 0}}, "r²SCAN against HSE06": {"on_each_member's_sign": {"agree": 2, "disagree": 0}, "on_each_pair's_order": {"disagree": 0}, "mean_difference": -0.195, "mean_absolute_difference_as_percent_of_the_mean_size": 16.0, "mean_absolute_difference_in_changes_between_members_as_percent_of_their_mean_size": 3.6}}}, {"quantity": "the classical barrier to capturing a hole, in eV, where the level is in the gap and the curves give one under 2.5", "methods_and_checks": ["DFT, in supercells of 120 to 224 sites, with the screened hybrid HSE06, r²SCAN with 1/ε∞ of exact exchange (DD-r²SCAN), the middle-range hybrid HISS and plain r²SCAN. Each has its own band edges and its own curves, along the line between the two charges' minima. A small v is a vacancy. These missed their lab check: half of 16 in HSE06 were 0.12 to 2.3 eV where the measured activation energy is under 0.09, so a high one doesn't show that the real capture is slow."], "members": [{"member": "(+1/0)", "note": "Its own record has further notes.", "HSE06": 0.04}, {"member": "(0/-1)", "note": "Its own record has further notes. HSE06's and r²SCAN's rest on an extended curve."}, {"member": "(-1/-2)", "note": "Its own record has further notes. HSE06's is over 2.5."}]}]}